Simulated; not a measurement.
{"title": "A matched pair for the selective deposition of Ru: Ru(tmm)(CO)₃, with hexyne as the inhibitor, on Pt(111) and on SiO₂", "precursor": "Ru(tmm)(CO)₃ [tricarbonyl(trimethylenemethane)ruthenium]", "inhibitor": "hexyne [3-hexyne]", "co-reactant": "H₂ [hydrogen]", "series": ["Selective deposition: Ru(tmm)(CO)₃ [tricarbonyl(trimethylenemethane)ruthenium], after hexyne [3-hexyne], on two surfaces. The first is each member in turn, and the second is amorphous SiO₂ with 4.1 OH per nm²", "Selective deposition: Ru(tmm)(CO)₃ [tricarbonyl(trimethylenemethane)ruthenium], after each inhibitor, on two surfaces. The first is bare Pt(111), and the second is amorphous SiO₂ with 4.1 OH per nm²"], "method": "Plane-wave PAW DFT, on periodic slabs. Learned potentials quenched any glass and proposed the poses and paths, and r²SCAN+rVV10 refined the lowest, so it gives the structures, bond lengths and charges. The other functionals' energies are single points on those structures, with hybrids only where the slab has a gap. A lower pose or path may exist, and only a few sorts of first reaction were searched. On a layer those were up to three sorts at what is left of the surface, and one attack on the inhibitor.", "known_errors": "Such calculations failed our test of whether they predict a measured selectivity. A kinetic rule, which we fixed beforehand, turned their energies into a call of growth on one surface, on the other, or with no selectivity. It was right for 22 of 50 published cases (44%), where always saying “no selectivity” is right for 25. Of the 25 selective cases it got 6 and had 3 backwards, and it called 9 of the other 25 selective. Where all the functionals agreed it was right for 19 of 38. On 24 further cases it got 11, as does that same guess. This tests the slabs, the energies and that rule together, and says nothing of any one energy's accuracy. The simpler comparisons of rates that are given here weren't tested themselves, and neither they nor the methods' agreement should be read as a forecast of whether or where a film grows. Each surface is one small, ideal patch, which is taken to stay as it is. A rate is that of the most reactive site that was found, however scarce, so a face with few such sites can seem as reactive as one with many. Steps, grain boundaries, dirt, later reactions, the precursor's decomposition in the gas and the growth of nuclei are left out, so a ratio of first steps' rates isn't a film's selectivity. This method's transition states missed our check against measurements: r²SCAN+rVV10 put 18 of 19, mostly of small molecules on silicon and metals, lower against the gas than experiments do, and was off by 0.38 eV on average (76% of their mean size, or 3.7 decades in a rate at 250 °C), and rev-vdW-DF2 by 0.30 eV (59%). A second check judged r²SCAN+rVV10's mean errors by pass marks that we fixed beforehand. Its measurements are mostly of small molecules, and its desorptions mostly of weakly bound ones, near 200 K. The 55 free-energy barriers to desorption from metals were 22% off, mostly too high, which passes, but is no better than guessing one value for all (rev-vdW-DF2 was 30% off, mostly too low, and misses). Without Au and Ag r²SCAN+rVV10's error is 32%, which would miss. The 31 on bare oxides and graphite were 18% off, which passes (rev-vdW-DF2 was 29% off, and misses). The 20 prefactors of desorption were 1.5 decades off, mostly too high, which only just passes, but is no better than guessing one value for all. The 16 free-energy barriers to a first reaction on metals were 26% off, mostly too low, which misses (rev-vdW-DF2 was 26% off, mostly too low, and misses). The 14 free-energy barriers to a layer's decomposition on metals were 51% off, mostly too high, which misses, and is no better than guessing one value for all (rev-vdW-DF2 was 50% off, and misses). The worst was four times too high, in a perfect layer that left its fragments no free site, and 3 more layers gave no value. The 10 chances that a precursor reacts at a collision were 4.2 decades off, too high in 8, which misses, and is no better than guessing one value for all (rev-vdW-DF2 was 4.0 decades off, too high in 8, and misses). About half of those references are our estimates from the dose that saturates a face, whereas the calculation is for its best site. The 12 chances that H₂ or CH₄ reacts at a collision with a metal were 1.6 decades off, too high in 12, which passes (rev-vdW-DF2 was 1.0 decades off, too high in 10, and passes). The 43 full layers' densities were 27% off, which misses. On metals the outcome was right for 42 of 43 molecules that react on heating, and 18 of 27 that leave whole, which misses. Another 5 of its slowest cases hadn't ended. No rate was checked for a precursor of Mo, Ru or Hf, on a native oxide, or for any precursor on a layer. The SiO₂ slab isn't in its lowest form. The values here count from the slab as it was prepared, unless they say otherwise.", "definitions": "Energies are electronic ones, in eV, with no zero-point term. A binding energy, a top and a reaction energy count from the surface and the molecule apart, and are negative where they lie lower. A reaction's top is its highest saddle, or what stands in for one, and its products may lie higher still. Its barrier is that top above the whole molecule's bound state, as it's given. No barrier was searched between that state and the gas or a path's start, so the desorption barrier is taken as the binding's size. A reaction's values are those of the site where its path was followed, and its product may lie lower at another. A table of the fastest reaction's rates takes each method's own fastest at each temperature. But on a layer each reaction's way in from the gas was followed too, and gives the top where it's the harder step. A layer's loss counts from the intact layer, with any co-reactant apart. It's that of one of the better-held molecules, so a weaker one may go sooner, and the last ones later. A method that has no value for it is given r²SCAN+rVV10's in the fates. Those and the uptakes are a freshly dosed layer's, before any co-reactant. A star marks what is bound to the surface, and ·H a molecule or ligand that has taken up a hydrogen.", "rates": {"about": "Rates are by transition-state theory, from each named method's energies on r²SCAN+rVV10's structures, with a value for each temperature. The spread is the range of the methods' logarithms. rev-vdW-DF2 and optB88-vdW are close kin, so their agreement shows little. Gases are ideal, with their translation, rigid rotation, symmetry number and spin. Calculated vibrations are r²SCAN+rVV10's harmonic ones, of the whole molecule and of the surface's light atoms that it engages. A small imaginary one counts as real, and any under 50 cm⁻¹ is raised to that. Estimated vibrations come from a rule of ours, which turns a gas's rigid motions into soft vibrations and is fitted to calculated ones, so their prefactors are only typical ones. On 919 calculated states, most of them outside that fit, it misses the free energy's thermal part by 12% on average (about 13-fold in a rate at 280 °C), and by far more with bulky ligands, so it's shifted to match a like calculated state where there is one. For a bulky precursor that is bonded or reacting on an insulator's layer, that shift instead comes from fits of ours to how tightly its structure is held, made on about 4,000 calculated states. With each face left out in turn, they miss those states' thermal part by 5% on average (about threefold in a rate at 250 °C). They're less sure in the most crowded states, and at a top that is no saddle. On a conductor's layer the same fits are used, and are less sure, since they were made on insulators. They're corrected there by half of their mean miss on the clean face, for that precursor or else for others. Every site is taken to cover 0.2 nm², to match the calculated one, to ignore its neighbours and to trap each molecule that strikes it while it's empty. Desorption follows from that by detailed balance. “At once” marks a constant over kT/h, about 10¹³ s⁻¹, where this theory fails and no spread is given. A reaction's rate is how fast an unreacted site is converted for good, if that were its only reaction. A product can fall back until its by-product leaves, or until a further step uses it up, which is assumed to take a second. Only the time that a site spends unreacted is counted, so a rate can exceed that step's. A layer's group that leaves as a molecule counts as lost only once it's in the gas. An H atom that splits off an arriving molecule on a metal is assumed not to return. The rate includes the wait for a molecule, so it can't exceed the collisions, and methods that all reach that limit may still differ on the barrier. Tunnelling, other conformers and a weakly bound molecule's free gliding are left out, so the spread isn't the whole error. These are single steps on an ideal face, and not rates of growth.", "celsius": [150, 250, 350], "pressures_Pa": {"precursor": 10, "inhibitor": 100, "co-reactant": 100}}, "surfaces": {"Pt(111)": {"is": "bare Pt(111)", "work_function_eV": {"r²SCAN+rVV10": 5.82}}, "SiO₂": {"is": "amorphous SiO₂ with 4.1 OH per nm²", "note": "This is one patch of 1.5 nm² of one glass, whose sites differ from each other and from other patches'. It has strained small rings, and hollows about 5 Å deep.", "its_form_here": "These are the values of another form of the surface, 0.02 eV below the prepared one in r²SCAN+rVV10, to which it relaxed once a molecule was taken off.", "slab's_band_edges_from_the_vacuum_eV": {"r²SCAN+rVV10": {"highest_filled": -7.92, "lowest_empty": -1.73}, "HSE06-D3(BJ)": {"highest_filled": -8.86, "lowest_empty": -1.55}}}}, "precursor_on_the_clean_surfaces": {"Pt(111)": {"cell": "1.07 nm², 64 atoms before the gas, 3×3 k-points and 570 eV", "doubts": ["Some of these results are doubtful; see the notes after them."], "whole_molecule": {"shortest_distances_Å": {"its C to the face's Pt": 2.03, "its Ru to the face's Pt": 2.57}, "its_most_stretched_bond": "Ru–C, by 75%", "bader_charge_of_the_bound_molecule_e": 0.16, "binding_energy_eV": {"r²SCAN+rVV10": -3.96, "rev-vdW-DF2": -3.3, "optB88-vdW": -3.35, "spread": "0.66 eV (17%)"}, "vibrations": "calculated", "desorption": {"log10_prefactor_per_second_at_250_C": 19.2, "log10_rate_constant_per_second": {"r²SCAN+rVV10": [-27.4, -18.4, -12.4], "rev-vdW-DF2": [-19.5, -12.0, -7.0], "optB88-vdW": [-20.0, -12.5, -7.4], "spread": [7.9, 6.4, 5.4]}}}, "fastest_reaction_by_r²SCAN+rVV10_at_250_C": {"equation": "Ru(tmm)(CO)₃ → C₇H₅O₃Ru* + H*, by C–H scission", "doubts": ["Some of these results are doubtful; see the notes after them."], "sort": "scission of one of its C–H bonds", "lengths_at_its_top_Å": {"C–H, parting": 1.53}, "bader_charge_of_the_gas's_atoms_at_its_end_e": 0.03, "barrier_eV": {"r²SCAN+rVV10": 0.94, "rev-vdW-DF2": 0.97, "optB88-vdW": 1.14, "spread": "0.20 eV (21%)"}, "top_eV": {"r²SCAN+rVV10": -3.03, "rev-vdW-DF2": -2.33, "optB88-vdW": -2.21, "spread": "0.82 eV (27%)"}, "reaction_energy_eV": {"r²SCAN+rVV10": -3.61, "rev-vdW-DF2": -2.88, "optB88-vdW": -2.78, "spread": "0.83 eV (23%)"}, "vibrations": "calculated and estimated", "log10_prefactor_per_second_at_250_C": 13.4, "notes_on_the_results": {"doubts": ["By r²SCAN+rVV10 at 250 °C its H could return within a second, so its rate holds only if that H is carried off."]}}, "log10_rate_of_the_fastest_reaction_per_site_per_second": {"r²SCAN+rVV10": [3.0, 4.1, 4.1], "rev-vdW-DF2": [2.6, 4.0, 4.1], "optB88-vdW": [0.6, 3.1, 4.0], "spread": [2.4, 1.0, 0.1]}, "other_reactions": [{"equation": "Ru(tmm)(CO)₃ → Ru(tmm)(CO)₂* + CO*", "doubts": ["Some of these results are doubtful; see the notes after them."], "r²SCAN+rVV10": {"reaction_energy_eV": -3.88}, "notes_on_the_results": {"doubts": ["At 250 °C its product mostly falls back.", "Its reaction energy is that of a lower form of the product, to which no way was calculated."]}}], "notes_on_the_results": {"doubts": ["The bound molecule has a bond far longer than in the gas (Ru–C, by 75%), so it's only loosely called whole. Its binding, and the barriers that count from it, are those of a molecule that has already opened or partly come apart.", "The program warned of the electronic state or energy of the bound molecule (unconfirmed nonmagnetic state)."]}}, "SiO₂": {"cell": "1.45 nm², 101 atoms before the gas, 1×1 k-points and 540 eV", "whole_molecule": {"shortest_distances_Å": {"its O to the face's H": 2.04}, "bader_charge_of_the_bound_molecule_e": 0.04, "binding_energy_eV": {"r²SCAN+rVV10": -0.86, "rev-vdW-DF2": -0.73, "optB88-vdW": -1.06, "HSE06-D3(BJ)": -0.93, "ωB97M-V": -0.89, "spread": "0.33 eV (38%)"}, "vibrations": "calculated", "desorption": {"log10_prefactor_per_second_at_250_C": 17.6, "log10_rate_constant_per_second": {"r²SCAN+rVV10": [8.8, 10.5, 11.6], "rev-vdW-DF2": [10.3, 11.7, 12.7], "optB88-vdW": [6.3, 8.5, 9.9], "HSE06-D3(BJ)": [7.9, 9.8, 11.0], "ωB97M-V": [8.4, 10.2, 11.4], "spread": [4.0, 3.2, 2.8]}}}, "fastest_reaction_by_r²SCAN+rVV10_at_250_C": {"equation": "O–H* + Ru(tmm)(CO)₃ → O–Ru(CO)₃(tmm·H)*", "doubts": ["Some of these results are doubtful; see the notes after them."], "sort": "addition of the face's O–H to its tmm ligand and its Ru", "lengths_at_its_top_Å": {"O–H, parting": 1.51, "H–C, forming": 1.3, "Ru–O, forming": 3.41}, "bader_charge_of_the_gas's_atoms_at_its_end_e": 0.73, "barrier_eV": {"r²SCAN+rVV10": 1.03, "rev-vdW-DF2": 0.96, "optB88-vdW": 0.96, "HSE06-D3(BJ)": 1.05, "ωB97M-V": 1.02, "spread": "0.09 eV (9%)"}, "top_eV": {"r²SCAN+rVV10": 0.17, "rev-vdW-DF2": 0.24, "optB88-vdW": -0.1, "HSE06-D3(BJ)": 0.12, "ωB97M-V": 0.13, "spread": "0.34 eV (200%)"}, "reaction_energy_eV": {"r²SCAN+rVV10": -1.23, "rev-vdW-DF2": -1.05, "optB88-vdW": -1.39, "HSE06-D3(BJ)": -1.19, "ωB97M-V": -1.33, "spread": "0.34 eV (28%)"}, "vibrations": "calculated", "log10_prefactor_per_second_at_250_C": 12.0, "notes_on_the_results": {"doubts": ["By r²SCAN+rVV10 at 250 °C its product mostly falls back, so its rate rests on the assumed further step, and would be higher if that is quicker.", "Its reaction energy is that of a lower form of the product, to which no way was calculated."]}}, "log10_rate_of_the_fastest_reaction_per_site_per_second": {"r²SCAN+rVV10": [-3.4, -3.8, -5.5], "rev-vdW-DF2": [-4.3, -5.5, -6.9], "optB88-vdW": [-0.3, -2.2, -4.2], "HSE06-D3(BJ)": [-2.8, -4.1, -5.8], "ωB97M-V": [-3.0, -3.0, -4.6], "spread": [4.0, 3.3, 2.7]}, "other_reactions": [{"equation": "Ru(tmm)(CO)₃ → Ru(tmm)(CO)₂* + CO", "doubts": ["Some of these results are doubtful; see the notes after them."], "r²SCAN+rVV10": {"reaction_energy_with_the_by_product_in_the_gas_eV": 0.93}, "notes_on_the_results": {"doubts": ["Its saddle is very loose, or another motion's."]}}]}}, "inhibitor_on_the_clean_surfaces": {"Pt(111)": {"cell": "1.07 nm², 64 atoms before the gas, 3×3 k-points and 570 eV", "doubts": ["Some of these results are doubtful; see the notes after them."], "whole_molecule": {"shortest_distances_Å": {"its C to the face's Pt": 2.01}, "its_most_stretched_bond": "C–C, by 16%", "bader_charge_of_the_bound_molecule_e": 0.02, "binding_energy_eV": {"r²SCAN+rVV10": -3.26, "rev-vdW-DF2": -2.85, "optB88-vdW": -2.79, "spread": "0.47 eV (14%)"}, "vibrations": "calculated", "desorption": {"log10_prefactor_per_second_at_250_C": 18.9, "log10_rate_constant_per_second": {"r²SCAN+rVV10": [-19.3, -12.0, -7.1], "rev-vdW-DF2": [-14.4, -8.0, -3.7], "optB88-vdW": [-13.7, -7.5, -3.3], "spread": [5.6, 4.5, 3.8]}}}, "fastest_reaction_by_r²SCAN+rVV10_at_250_C": {"equation": "hexyne → C₆H₉* + H*, by C–H scission", "doubts": ["Some of these results are doubtful; see the notes after them."], "sort": "scission of one of its C–H bonds", "lengths_at_its_top_Å": {"C–H, parting": 1.53}, "bader_charge_of_the_gas's_atoms_at_its_end_e": -0.08, "barrier_eV": {"r²SCAN+rVV10": 0.84, "rev-vdW-DF2": 0.89, "optB88-vdW": 1.02, "spread": "0.18 eV (21%)"}, "top_eV": {"r²SCAN+rVV10": -2.42, "rev-vdW-DF2": -1.95, "optB88-vdW": -1.77, "spread": "0.65 eV (27%)"}, "reaction_energy_eV": {"r²SCAN+rVV10": -3.31, "rev-vdW-DF2": -2.77, "optB88-vdW": -2.6, "spread": "0.71 eV (21%)"}, "vibrations": "calculated", "log10_prefactor_per_second_at_250_C": 12.7, "notes_on_the_results": {"doubts": ["By r²SCAN+rVV10 at 250 °C its H could return within a second, so its rate holds only if that H is carried off.", "Its reaction energy is that of a lower form of the product, to which no way was calculated."]}}, "log10_rate_of_the_fastest_reaction_per_site_per_second": {"r²SCAN+rVV10": [4.2, 5.3, 5.4], "rev-vdW-DF2": [3.6, 5.1, 5.3], "optB88-vdW": [2.1, 4.1, 5.1], "spread": [2.1, 1.2, 0.3]}, "notes_on_the_results": {"doubts": ["The program warned of the electronic state or energy of the bound molecule (unconfirmed nonmagnetic state)."]}}}, "inhibitor_layers": {"Pt(111)": {"form": "a layer of C₆H₉ from hexyne, held by C–Pt bonds (hexyne → C₆H₉* + ½ H₂)", "molecules_in_the_cell": 5, "molecules_per_nm2": 3.0, "height_Å": 4.7, "bonds_to_the_face": {"C–Pt": {"for_each_molecule": 5.0, "mean_Å": 2.1}}, "share_of_the_face_hidden_from_above": 0.93, "widest_opening_from_above_Å": 1.5, "widest_opening_with_one_missing_Å": 3.7, "energy_of_adding_the_first_eV": {"r²SCAN+rVV10": -2.93, "rev-vdW-DF2": -2.52, "optB88-vdW": -2.41, "spread": "0.52 eV (18%)"}, "loss_by_H₂": {"equation": "C₆H₉* + H₂ → hexyne + H*", "doubts": ["Some of these results are doubtful; see the notes after them."], "top_eV": {"r²SCAN+rVV10": 0.49, "rev-vdW-DF2": 0.61, "optB88-vdW": 0.76, "spread": "0.27 eV (55%)"}, "note": "In r²SCAN+rVV10 its top is crossed far faster than this, and the rate is set by the escape of what leaves.", "reaction_energy_with_the_by_product_adsorbed_eV": {"r²SCAN+rVV10": -0.84, "rev-vdW-DF2": -0.72, "optB88-vdW": -0.74, "spread": "0.12 eV (14%)"}, "reaction_energy_with_the_by_product_in_the_gas_eV": {"r²SCAN+rVV10": 1.59, "rev-vdW-DF2": 1.3, "optB88-vdW": 1.25, "spread": "0.34 eV (21%)"}, "vibrations": "calculated", "log10_rate_per_molecule_per_second": {"r²SCAN+rVV10": [-8.4, -4.4, -1.9], "rev-vdW-DF2": [-4.9, -2.3, -1.2], "optB88-vdW": [-5.5, -3.7, -2.4], "spread": [3.5, 2.1, 1.2]}, "notes_on_the_results": {"doubts": ["The layer is crowded, in that its weakest molecule gains 1.6 eV less than a lone one in r²SCAN+rVV10. Any one molecule's loss can relieve that, so a fast loss may only thin the layer."]}}}, "SiO₂": {"form": "a layer of C₆H₁₁ from hexyne, held by C–O bonds, in place of some of the face's H (hexyne + H* → C₆H₁₁*)", "doubts": ["Some of these results are doubtful; see the notes after them."], "molecules_in_the_cell": 5, "molecules_per_nm2": 3.4, "height_Å": 4.4, "bonds_to_the_face": {"C–O": {"for_each_molecule": 1.0, "mean_Å": 1.39}}, "share_of_the_face_hidden_from_above": 0.94, "widest_opening_from_above_Å": 1.2, "widest_opening_with_one_missing_Å": 4.1, "face's_protons_left_in_the_cell": {"O–H": 1}, "energy_of_adding_the_first_eV": {"r²SCAN+rVV10": -1.68, "rev-vdW-DF2": -1.61, "optB88-vdW": -1.79, "HSE06-D3(BJ)": -1.78, "ωB97M-V": -1.64, "spread": "0.18 eV (11%)"}, "notes_on_the_results": {"doubts": ["By r²SCAN+rVV10 this form wouldn't be taken up in 100 s at 100 Pa and then stay for a second, between 100 and 300 °C, so the layer may not form.", "The layer with a hole lies 0.3 eV above the best packing of as many molecules, and one of its face's atoms is 1.6 Å from its place on the clean face. So the hole may be more reactive than a site that was never filled."]}}}, "precursor_on_a_full_layer": {"Pt(111)": {"cell": "1.67 nm², with 175 atoms in the slab and its layer, 2×2 k-points and a cutoff of 570 eV", "not_searched": ["No attack on the inhibitor was searched, since none of the usual sorts suits it and this precursor."], "whole_molecule": {"shortest_distances_Å": {"its H to an inhibitor's H": 2.02}, "height_of_its_Ru_above_the_undisturbed_layer's_highest_heavy_atom_Å": 2.3, "bader_charge_of_the_bound_molecule_e": -0.01, "binding_energy_eV": {"r²SCAN+rVV10": -0.65, "rev-vdW-DF2": -0.54, "optB88-vdW": -0.78, "spread": "0.24 eV (37%)"}, "vibrations": "estimated", "desorption": {"log10_prefactor_per_second_at_250_C": 17.6, "log10_rate_constant_per_second": {"r²SCAN+rVV10": [11.2, 12.4, "at once"], "rev-vdW-DF2": [12.4, "at once", "at once"], "optB88-vdW": [9.6, 11.2, 12.2], "spread": [2.8, null, null]}}}, "fastest_reaction_by_r²SCAN+rVV10_at_250_C": {"equation": "Ru(tmm)(CO)₃ → C₇H₅O₃Ru* + H*, by C–H scission", "doubts": ["Some of these results are doubtful; see the notes after them."], "sort": "scission of one of its C–H bonds", "lengths_at_its_top_Å": {"C–H, parting": 1.63}, "barrier_eV": {"r²SCAN+rVV10": 2.83, "rev-vdW-DF2": 2.9, "optB88-vdW": 2.98, "spread": "0.15 eV (5%)"}, "top_eV": {"r²SCAN+rVV10": 2.18, "rev-vdW-DF2": 2.36, "optB88-vdW": 2.2, "spread": "0.18 eV (8%)"}, "reaction_energy_eV": {"r²SCAN+rVV10": 1.56, "rev-vdW-DF2": 1.83, "optB88-vdW": 1.66, "spread": "0.27 eV (17%)"}, "vibrations": "estimated", "log10_prefactor_per_second_at_250_C": 11.1, "notes_on_the_results": {"doubts": ["By r²SCAN+rVV10 at 250 °C its H could return within a second, so its rate holds only if that H is carried off.", "Its saddle wasn't followed down to the reactants and the products."]}}, "log10_rate_of_the_fastest_reaction_per_site_per_second": {"r²SCAN+rVV10": [-27.8, -23.0, -19.7], "rev-vdW-DF2": [-29.8, -24.7, -21.1], "optB88-vdW": [-28.0, -23.1, -19.8], "spread": [2.0, 1.7, 1.4]}, "other_reactions": [{"equation": "Ru(tmm)(CO)₃ → Ru(tmm)(CO)₂* + CO*", "doubts": ["Its way in between the inhibitors wasn't followed all the way from the gas, and may have a higher point.", "Some of these results are doubtful; see the notes after them."], "r²SCAN+rVV10": {"reaction_energy_eV": 1.07}, "notes_on_the_results": {"doubts": ["At 250 °C its product mostly falls back.", "Its saddle wasn't followed down to the reactants and the products.", "The search moved inhibitors by up to 1.8 Å across the face, and the energies include that. No barrier to those moves was calculated, so the layer may block more than this shows.", "The search drew one of the face's own Pt atoms 2.5 Å up, and the energies include that. No barrier to that was calculated.", "The search drew one of the face's own Pt atoms 2.7 Å up in the products, and the energies include that. No barrier to that was calculated."]}}]}, "SiO₂": "It wasn't calculated, since this layer isn't shown to stay at any of these temperatures, by any of the methods."}, "precursor_on_a_layer_with_one_molecule_missing": {"Pt(111)": {"cell": "1.67 nm², with 160 atoms in the slab and its layer, 2×2 k-points and a cutoff of 570 eV", "doubts": ["Some of these results are doubtful; see the notes after them."], "not_searched": ["No attack on the inhibitor was searched, since none of the usual sorts suits it and this precursor."], "whole_molecule": {"shortest_distances_Å": {"its C to the face's Pt": 1.97}, "height_of_its_Ru_above_the_undisturbed_layer's_highest_heavy_atom_Å": -1.4, "bader_charge_of_the_bound_molecule_e": -0.11, "binding_energy_eV": {"r²SCAN+rVV10": -0.68, "rev-vdW-DF2": -0.09, "optB88-vdW": -0.15, "spread": "0.59 eV (87%)"}, "vibrations": "estimated", "desorption": {"log10_rate_constant_per_second": {"r²SCAN+rVV10": ["at once", "at once", "at once"], "rev-vdW-DF2": ["at once", "at once", "at once"], "optB88-vdW": ["at once", "at once", "at once"]}}}, "fastest_reaction_by_r²SCAN+rVV10_at_250_C": {"equation": "Ru(tmm)(CO)₃ → C₇H₅O₃Ru* + H*, by C–H scission", "doubts": ["Some of these results are doubtful; see the notes after them."], "sort": "scission of one of its C–H bonds", "lengths_at_its_top_Å": {"C–H, parting": 1.55}, "barrier_eV": {"r²SCAN+rVV10": 0.47, "rev-vdW-DF2": 0.45, "optB88-vdW": 0.52, "spread": "0.07 eV (15%)"}, "top_eV": {"r²SCAN+rVV10": -0.21, "rev-vdW-DF2": 0.36, "optB88-vdW": 0.37, "spread": "0.58 eV (276%)"}, "reaction_energy_eV": {"r²SCAN+rVV10": -0.54, "rev-vdW-DF2": 0.07, "optB88-vdW": 0.09, "spread": "0.63 eV (117%)"}, "vibrations": "estimated", "log10_prefactor_per_second_at_250_C": 12.8, "notes_on_the_results": {"doubts": ["By r²SCAN+rVV10 at 250 °C its H could return within a second, so its rate holds only if that H is carried off."]}}, "log10_rate_of_the_fastest_reaction_per_site_per_second": {"r²SCAN+rVV10": [1.5, -1.1, -1.5], "rev-vdW-DF2": [-6.0, -6.6, -6.1], "optB88-vdW": [-6.3, -6.7, -6.2], "spread": [7.8, 5.6, 4.7]}, "notes_on_the_results": {"doubts": ["The whole precursor also has a lower state between the inhibitors. In r²SCAN+rVV10 it lies at -1.36 eV from the gas, and a held structure on that way in at -0.37. The rates don't wait in it, and so may be too high where it's cool."]}}, "SiO₂": "It wasn't calculated, since this layer isn't shown to stay at any of these temperatures, by any of the methods."}, "comparison": {"about": "These are calculated steps on ideal slabs, and no forecast of whether or where a film grows, even where the methods agree. A rule that we built on such steps called 22 of 50 published cases of selective deposition rightly (44%), where always saying “no selectivity” gets 25. What follows comes from the same states as the rates above. The precursor's uptake is how often an empty site gains it for at least a second. Where the bound molecule stays that long, every collision is assumed to count, less any that a calculated saddle before that state turns back. Otherwise it's the collisions times the chance of its likeliest reaction that leaves its central atom there. It has a range where a product can fall back or carry that atom off, or where the whole molecule, if it ignored its neighbours, would fill most sites but leaves within a second, as the further step that uses that state up takes a second or no time. Where r²SCAN+rVV10 has a by-product leave within that second, its calculated exit is the further step, and gives no range. By our own criterion the inhibitor stays where a lone molecule takes the layer's form within 100 s at 100 Pa, and then can't return to the gas within a second. A form that loses an H to a metal, or an acidic one to a bare metallic nitride's N or a metal's adsorbed O (whose hop to the metal is assumed), stays instead unless it's over 0.2 eV uphill in free energy, with that H adsorbed or gone as H₂ at 0.1 Pa, and always where we lack the H's energy. The layer is then taken to be complete, unless heat removes one of its molecules, or takes one over the top of a scission on a metal (other than a β hydrogen's), within a second, which may only thin it, and the precursor then has no rate. Nor has it where a form that wouldn't last crosses such a top, or loses one of two fragments other than H, sooner than it returns to the gas. Otherwise, where no form stays the surface is taken to be clean, though a few molecules may still break there, and where only another form does, whose layer wasn't calculated, the precursor has no rate. A layer is full by our own cut-off on what a further molecule gains, and a missing molecule's site is as it was before the inhibitor came. Further bonds, cross-links and reactions of a molecule's leftover ligands are left out, and only a few sorts of loss were searched. A form that has given off a by-product is assumed not to return, though on a hydroxylated oxide it might, by taking a neighbouring OH's proton.", "the_inhibitor's_fate": {"Pt(111)": {"note": "These leave out its decomposition, which has no calculated rate.", "r²SCAN+rVV10": ["stays unless it decomposes", "stays unless it decomposes", "stays unless it decomposes"], "rev-vdW-DF2": ["stays unless it decomposes", "stays unless it decomposes", "stays unless it decomposes"], "optB88-vdW": ["stays unless it decomposes", "stays unless it decomposes", "stays unless it decomposes"]}, "SiO₂": {"r²SCAN+rVV10": ["reacts too slowly to stay", "reacts too slowly to stay", "reacts too slowly to stay"], "rev-vdW-DF2": ["reacts too slowly to stay", "reacts too slowly to stay", "reacts too slowly to stay"], "optB88-vdW": ["reacts too slowly to stay", "reacts too slowly to stay", "reacts too slowly to stay"], "HSE06-D3(BJ)": ["reacts too slowly to stay", "reacts too slowly to stay", "reacts too slowly to stay"], "ωB97M-V": ["reacts too slowly to stay", "reacts too slowly to stay", "reacts too slowly to stay"]}}, "log10_of_the_precursor's_uptake_on_Pt(111)_over_that_on_SiO₂": {"without the inhibitor": {"r²SCAN+rVV10": [7.6, 8.0, "7.0 to 9.6"], "rev-vdW-DF2": [8.5, "7.9 to 9.6", "7.5 to 11.0"], "optB88-vdW": [4.5, "4.7 to 6.4", "4.8 to 8.3"], "spread": [4.0, 3.3, 2.7]}}, "at_250_C": {"the inhibitor": "By r²SCAN+rVV10, on Pt(111) the inhibitor stays unless it decomposes, and on SiO₂ it reacts too slowly to stay. On Pt(111) no rate is given for the layer's loss by heat.", "without the inhibitor": "By r²SCAN+rVV10, on Pt(111) the precursor binds by 4.0 eV and stays, and is assumed to be taken up at every collision, which is an upper limit, as any barrier on its way in is left out. On Pt(111) its bound state already has a bond far longer than in the gas, and so is partly reacted. On SiO₂ the precursor is taken up by reacting (O–H* + Ru(tmm)(CO)₃ → O–Ru(CO)₃(tmm·H)*), at about 10^-4 s⁻¹. Its calculated uptake is at least tenfold faster on Pt(111) by all 3 methods."}}, "run_times": {"about": "Measured hours of all the calculations that this pair draws on, most of which other records share. A card is a GPU.", "programs": ["dft", "dft", "PET-MAD-S 1.6.0", "dft-python", "simple-dftd3 1.7"], "r²SCAN+rVV10": {"core_hours": 2359.15}, "rev-vdW-DF2": {"core_hours": 292.94}, "optB88-vdW": {"core_hours": 335.12}, "HSE06-D3(BJ)": {"core_hours": 1.45, "card_hours": 0.14}, "ωB97M-V": {"core_hours": 5.39, "card_hours": 0.28}, "searches, and other runs": {"core_hours": 617.4, "card_hours": 0.25}}}